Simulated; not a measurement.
{"formula": "K2Bi2O5", "space_group": "P1", "property": "relaxed structure and formation energy", "method": {"name": "r²SCAN", "program": "dft", "known_error": "On oxides and halides in our tests, it missed measured formation enthalpies by 0.07 eV per atom and volumes by 1% on average. Its competing phases and elements may have used any of our builds. Put on one zero, their energies agreed within 0.13 meV per atom in nine of ten, but about one magnetic run in fifty ended in another state."}, "notes": ["The values with spin–orbit coupling rest on a further run, with no atom moved. All the others leave it out. In our tests on four compounds of Pb, formation energies lay 0.12 eV per atom below measured enthalpies on average without the coupling, and 0.03 below with it.", "The hull is built from a list of measured and predicted phases of these elements, in the same method. Most of those were relaxed by a learned potential and then loosely by DFT, which in a few left the potential's cell as it was.", "Without spin–orbit coupling, which lowers free atoms of Tl, Pb, Bi and Po, the cohesive energy is too high.", "A label such as K1 counts that element's sites, in the structure's order.", "The formation energy is relative to bcc K, rhombohedral Bi and O₂ molecules.", "The gap in r²SCAN is typically 20 to 30% too narrow, by our tests."], "caution": "Some of these results are doubtful; see the notes after them.", "values": {"formation_energy_eV_per_atom": -1.338, "energy_above_hull_meV_per_atom": 44, "cohesive_energy_eV_per_atom": 3.61, "band_gap_eV": 2.35, "gap_is_direct": false, "least_direct_gap_eV": 2.6, "density_g_per_cm3": 5.44, "volume_Å3_per_atom": 19.53, "magnetic_order": "none", "formation_energy_with_spin_orbit_eV_per_atom": -1.246, "band_gap_with_spin_orbit_eV": 2.35, "least_direct_gap_with_spin_orbit_eV": 2.54, "dimensions_of_bonding": 3, "is_polar": true, "nearest_neighbours_Å": {"Bi–O": 1.99, "K–O": 2.58}, "neighbours": {"K1": "7 O at 2.68 to 3.27 Å [2 more O at 3.61 to 3.70 Å]", "K2": "5 O at 2.58 to 2.87 Å", "Bi1": "5 O at 2.11 to 2.58 Å", "Bi2": "5 O at 1.99 to 2.16 Å [BiO₅ trigonal bipyramid]", "O1 and O5": "2 Bi (1 at 2.04 and 1 at 2.29 to 2.36 Å) (99 to 101° apart) and 2 K at 2.68 to 2.87 Å", "O2": "2 Bi at 2.12 and 2.18 Å (102° apart) and 3 K (1 at 2.58, 1 at 3.07 and 1 at 3.27 Å)", "O3": "2 Bi at 2.11 and 2.16 Å (103° apart) and 2 K at 2.68 and 2.78 Å", "O4": "2 Bi at 1.99 and 2.58 Å and 3 K (1 at 2.65, 1 at 2.92 and 1 at 3.15 Å)"}, "shortest_distances_of_other_pairs_Å": {"Bi–Bi": 3.34, "K–K": 3.54, "K–Bi": 3.6}, "lowest_mixture_of_other_formulas": [{"formula": "KBiO3", "space_group": "R-3", "share_of_atoms": 0.556, "formation_energy_eV_per_atom": -1.29, "structure_is_by_analogy": true}, {"formula": "KBiO2", "space_group": "C2/c", "share_of_atoms": 0.444, "formation_energy_eV_per_atom": -1.496, "structure_is_from": "the Materials Project"}], "energy_above_that_mixture_meV_per_atom": 44}, "structure": {"cell": {"a": 5.834, "b": 6.146, "c": 6.22, "alpha": 66.17, "beta": 67.45, "gamma": 62.66}, "sites": [["K", "1a", 0, 0, 0], ["K", "1a", 0.267, 0.2499, 0.2315], ["Bi", "1a", 0.4132, 0.5368, 0.5865], ["Bi", "1a", 0.749, 0.7787, 0.704], ["O", "1a", 0.0378, 0.46, 0.8471], ["O", "1a", 0.0827, 0.8906, 0.4976], ["O", "1a", 0.4567, 0.5979, 0.8764], ["O", "1a", 0.548, 0.0701, 0.8497], ["O", "1a", 0.6808, 0.7893, 0.4015]], "relaxed_in": "r²SCAN", "before_relaxation": {"source": "a calculated one from the Open Quantum Materials Database", "space_group": "P1", "cell": {"a": 5.893, "b": 5.991, "c": 6.025, "alpha": 68.19, "beta": 66.4, "gamma": 62.4}, "sites": [["K", "1a", 0, 0, 0], ["K", "1a", 0.2337, 0.2819, 0.2405], ["Bi", "1a", 0.4382, 0.5151, 0.5736], ["Bi", "1a", 0.7691, 0.7677, 0.6963], ["O", "1a", 0.0491, 0.4494, 0.8478], ["O", "1a", 0.1034, 0.8814, 0.4784], ["O", "1a", 0.458, 0.6085, 0.8731], ["O", "1a", 0.571, 0.0821, 0.8452], ["O", "1a", 0.7393, 0.7267, 0.3848]]}}, "notes_on_the_results": {"notes": ["DFT reaches this structure both by itself and after a learned potential has taken the relaxation's first steps. No distortion of lower symmetry was looked for, except any that an order of spins or orbitals brings, so the crystal may be unstable against one.", "Through its 5 O, each Bi shares edges with 2 Bi, and a corner with 1 Bi (Bi–O–Bi 122°). That count leaves out K.", "Learned potentials relaxed some other structures of this formula and put them higher, and DFT didn't calculate them, so one may still be lower. The nearest is in space group P4/mmm, and is estimated to lie about 30 meV per atom higher.", "The relaxed crystal is itself among the listed phases, one from OQMD.", "No moments survive from a start with parallel spins.", "The band gap is indirect, from a point near k = (0.38, 0.64, 0.05) to Γ. The least direct gap lies at a point near k = (0, 0.14, −0.13). Here k is in the reciprocal axes of the conventional cell."]}, "run_times": {"relaxation_and_ground_state": ["The learned potential PET-MAD, first guess at the structure, which DFT may not use (9 atoms): 8 s on 4 vCPUs (AMD EPYC).", "r²SCAN single point, 3 runs (9 atoms): from 7 s (48 k-points) to 18 s (60 k-points, spin-polarised) on 4 vCPUs (Intel Xeon), summing to 41 s.", "r²SCAN single point (9 atoms, 252 k-points): 9 s on 16 vCPUs (Intel Xeon).", "r²SCAN relaxation (9 atoms, 60 k-points, 8 steps): 10 s on 16 vCPUs (Intel Xeon).", "r²SCAN relaxation (9 atoms, 48 k-points, 9 steps): 26 s on 4 vCPUs (Intel Xeon).", "r²SCAN single point with band energies (9 atoms, 60 k-points, bands at 197 k-points): 12 s on 16 vCPUs (Intel Xeon).", "r²SCAN single point with band energies, 2 runs (9 atoms, 60 k-points): 11 s (bands at 30 k-points) and 14 s (bands at 52 k-points) on 4 vCPUs (Intel Xeon).", "r²SCAN+SOC single point with band energies (9 atoms, 48 k-points, bands at 16 k-points): 10 s on 16 vCPUs (Intel Xeon).", "Together these used 18 vCPU-minutes."]}}